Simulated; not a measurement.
{"formula": "Bi6ZnP2O14F2", "space_group": "C2/c", "property": "electric field gradients and quadrupole couplings", "method": {"name": "r²SCAN", "program": "dft", "known_error": "In our tests on 74 crystals, 83 quadrupole couplings of various elements lay typically 10% from the measured ones, and within 25% four times in five, though small ones can be far off."}, "notes": ["The gradients are for atoms at rest. Vzz is the tensor's principal value of largest size. A coupling is the size of eQVzz/h, for the isotope's tabulated quadrupole moment Q (Stone, IAEA, INDC(NDS)-0833, 2021, and for Bi arXiv:2503.19488). A site's number counts its element's sites in the structure's order. The gradients are calculated with harder PAW data than usual, which can change the gradients at elements other than Bi by about a tenth.", "Spin–orbit coupling is left out, which can move the gradients at and beside Bi. In our tests it moved some heavy elements' by next to nothing, and Bi's in Bi₂Se₃ by over half.", "The remaining notes are on the crystal's structure and ground state.", "With spin–orbit coupling a gap in r²SCAN is usually too narrow, so it needn't be nearer the real one than the gap without."], "caution": "Some of these results are doubtful; see the notes after them.", "values": {"sites": {"Bi1": {"Vzz_1e21_V_per_m2": -48.5, "asymmetry": 0.41, "Vzz_axis": "at 32° to its shortest bond (to O)", "isotope": "209Bi", "quadrupole_coupling_size_MHz": 495, "highest_NQR_line_MHz": 81.3}, "Bi2": {"Vzz_1e21_V_per_m2": -39.6, "asymmetry": 0.39, "Vzz_axis": "at 31° to its shortest bond (to O)", "isotope": "209Bi", "quadrupole_coupling_size_MHz": 404, "highest_NQR_line_MHz": 66.5}, "Bi3": {"Vzz_1e21_V_per_m2": -52.3, "asymmetry": 0.74, "Vzz_axis": "at 31° to its shortest bond (to O)", "isotope": "209Bi", "quadrupole_coupling_size_MHz": 533, "highest_NQR_line_MHz": 84.8}, "Zn": {"Vzz_1e21_V_per_m2": -18.0, "asymmetry": 0.13, "isotope": "67Zn", "quadrupole_coupling_size_MHz": 53.1, "highest_NQR_line_MHz": 15.9}, "P": {"Vzz_1e21_V_per_m2": 8.32, "asymmetry": 0.11}, "O1": {"Vzz_1e21_V_per_m2": 0.92, "asymmetry": 0.2, "isotope": "17O", "quadrupole_coupling_size_MHz": 0.569, "highest_NQR_line_MHz": 0.169}, "O2": {"Vzz_1e21_V_per_m2": -6.13, "asymmetry": 0.91, "isotope": "17O", "quadrupole_coupling_size_MHz": 3.8, "highest_NQR_line_MHz": 1.02}, "O3": {"Vzz_1e21_V_per_m2": -4.97, "asymmetry": 0.07, "isotope": "17O", "quadrupole_coupling_size_MHz": 3.08, "highest_NQR_line_MHz": 0.922}, "O4": {"Vzz_1e21_V_per_m2": 7.81, "asymmetry": 0.43, "isotope": "17O", "quadrupole_coupling_size_MHz": 4.83, "highest_NQR_line_MHz": 1.4}, "O5": {"Vzz_1e21_V_per_m2": 7.52, "asymmetry": 0.29, "isotope": "17O", "quadrupole_coupling_size_MHz": 4.66, "highest_NQR_line_MHz": 1.37}, "O6": {"Vzz_1e21_V_per_m2": 7.6, "asymmetry": 0.2, "isotope": "17O", "quadrupole_coupling_size_MHz": 4.7, "highest_NQR_line_MHz": 1.4}, "O7": {"Vzz_1e21_V_per_m2": -3.56, "asymmetry": 0.41, "isotope": "17O", "quadrupole_coupling_size_MHz": 2.2, "highest_NQR_line_MHz": 0.641}, "O8": {"Vzz_1e21_V_per_m2": 4.51, "asymmetry": 0.85, "isotope": "17O", "quadrupole_coupling_size_MHz": 2.79, "highest_NQR_line_MHz": 0.757}, "F": {"Vzz_1e21_V_per_m2": 16.2, "asymmetry": 0.06}}}, "structure": {"cell": {"a": 16.751, "b": 5.598, "c": 16.753, "beta": 109.24}, "sites": [["Bi", "8f", 0.0626, 0.3944, 0.1686], ["Bi", "8f", 0.104, 0.0738, 0.825], ["Bi", "8f", 0.2029, 0.0607, 0.6695], ["Zn", "4a", 0, 0, 0], ["P", "8f", 0.1299, 0.483, 0.4964], ["O", "4e", 0, 0.1875, 0.25], ["O", "4e", 0, 0.706, 0.25], ["O", "8f", 0.0666, 0.033, 0.1137], ["O", "8f", 0.0736, 0.3064, 0.9595], ["O", "8f", 0.0922, 0.2463, 0.4588], ["O", "8f", 0.1678, 0.4833, 0.5927], ["O", "8f", 0.1673, 0.1956, 0.2584], ["O", "8f", 0.1698, 0.2951, 0.7552], ["F", "8f", 0.2101, 0.4829, 0.9659]], "relaxed_in": "r²SCAN", "starting_structure": "a calculated one from the Materials Project"}, "ground_state": {"method": "r²SCAN", "program": "dft", "energy_above_hull_meV_per_atom": 77, "magnetic_order": "none"}, "notes_on_the_results": {"notes": ["By Löwdin's projections, Bi1's p orbital along the axis of Vzz holds 0.61 electrons, and the two across it 0.50 each on average; Bi2's p orbital along the axis of Vzz holds 0.62 electrons, and the two across it 0.50 each on average; Bi3's p orbital along the axis of Vzz holds 0.63 electrons, and the two across it 0.50 each on average. These counts move charge from anions to cations, so they compare only between sites with like neighbours, and to about 0.03 electron. In our tests an imbalance of under 0.2 electron followed the gradient poorly.", "Where the asymmetry is near 1, Vzz's sign and axis say little.", "The remaining notes are on the crystal's structure and ground state.", "The ground state's band edges weren't searched for again with spin–orbit coupling, so its gap with that may be too wide.", "Without spin–orbit coupling, a wide gap in r²SCAN of an oxide of Bi is typically within about 10% of the measured edge of absorption."]}, "run_times": {"this_property": ["r²SCAN single point with electric field gradients (50 atoms, 80 k-points, 800 eV cutoff): 3.7 min on 16 vCPUs (Intel Xeon).", "r²SCAN single point (50 atoms, 80 k-points): 2.3 min on 16 vCPUs (Intel Xeon).", "Together these used 96 vCPU-minutes."]}}